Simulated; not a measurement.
{"formula": "C14H32Cl8Fe2N4O6", "space_group": "P-1", "property": "band gap", "method": {"name": "HSE06, without phonons or spin–orbit coupling", "program": "dft", "known_error": "In our tests on 44 magnetic insulators of 3d metals, HSE06 missed the measured gap, mostly an edge of absorption, by 0.7 eV on average, and was usually too wide."}, "notes": ["Whether the gap is direct is judged in the zone of the magnetic cell, which is twice as large as the crystal's primitive cell and folds its bands.", "Excitations within a partly filled d shell can absorb light far below this gap.", "The remaining notes are on the crystal's structure and ground state.", "r²SCAN+rVV10 can choose the wrong magnetic order, or give one to a crystal that really has none."], "values": {"band_gap_eV": 3.41, "gap_type": "direct", "least_direct_gap_eV": 3.41}, "structure": {"cell": {"a": 7.321, "b": 8.849, "c": 10.93, "alpha": 78.7, "beta": 76.2, "gamma": 88.97}, "sites": [["N", "2i", 0.0934, 0.2463, 0.3609], ["N", "2i", 0.1925, 0.2131, 0.1344], ["H", "2i", -0.0144, 0.2306, 0.6756], ["H", "2i", -0.0258, 0.4491, 0.2852], ["H", "2i", -0.0078, 0.031, 0.1726], ["H", "2i", 0.0465, 0.255, 0.4581], ["H", "2i", 0.1171, 0.4402, 0.0704], ["H", "2i", 0.0957, 0.7803, 0.8604], ["H", "2i", 0.0517, 0.9643, 0.6088], ["H", "2i", 0.1889, 0.7273, 0.3796], ["H", "2i", 0.189, 0.7983, 0.6375], ["H", "2i", 0.2055, 0.4735, 0.3055], ["H", "2i", 0.2615, 0.0619, 0.4163], ["H", "2i", 0.2367, 0.2009, 0.0401], ["H", "2i", 0.3447, 0.4216, 0.1019], ["H", "2i", 0.3073, 0.0066, 0.2096], ["H", "2i", 0.3818, 0.243, 0.3552], ["H", "2i", 0.4669, 0.1677, 0.1559], ["Fe", "2i", 0.3658, 0.3169, 0.7435], ["C", "2i", 0.0037, 0.8522, 0.8101], ["C", "2i", 0.053, 0.8495, 0.6663], ["C", "2i", 0.1138, 0.4016, 0.2743], ["C", "2i", 0.1981, 0.3818, 0.1362], ["C", "2i", 0.2763, 0.1661, 0.3427], ["C", "2i", 0.3246, 0.1288, 0.2081], ["C", "2i", 0.3989, 0.5102, 0.4923], ["O", "2i", 0.0768, 0.7897, 0.3891], ["O", "2i", 0.2704, 0.4368, 0.5784], ["O", "2i", 0.3804, 0.6003, 0.3918], ["Cl", "2i", 0.0599, 0.2526, 0.8636], ["Cl", "2i", 0.3465, 0.5669, 0.7989], ["Cl", "2i", 0.3891, 0.1007, 0.6492], ["Cl", "2i", 0.4628, 0.7732, 0.1091]], "relaxed_in": "r²SCAN+rVV10", "starting_structure": "a measured one from the Crystallography Open Database"}, "ground_state": {"method": "r²SCAN+rVV10", "program": "dft", "energy_above_hull_meV_per_atom": 143, "band_gap_eV": 1.78, "magnetic_order": "antiferromagnetic"}, "notes_on_the_results": {"notes": ["The remaining notes are on the crystal's structure and ground state.", "Its volume ends 5% smaller than in the measured structure from which it began. The calculation leaves out thermal and zero-point expansion."]}, "run_times": {"this_property": ["HSE06 single point with band energies (132 atoms, 4 k-points, bands at 6 k-points, spin-polarised): 2.9 min on 32 vCPUs (Intel Xeon)."]}}